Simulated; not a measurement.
{"formula": "NH4FeBr3", "space_group": "P1", "property": "altermagnetism and spin splitting", "method": {"name": "r²SCAN+U+rVV10 (U = 2.5 eV on Fe)", "program": "dft", "known_error": "Its classing of a given order agreed with a second analysis for all 137 antiferromagnets in our tests, so it is as sure as the calculated order and structure."}, "notes": ["These values belong to the calculated collinear order, which may well not be the real one, and another order would have others.", "The remaining notes are on the crystal's structure and ground state.", "In our tests on five chlorides and bromides, the gap in r²SCAN with a U was up to 1.5 eV too narrow.", "r²SCAN+U+rVV10 can choose the wrong magnetic order, or give one to a crystal that really has none.", "With a U, an order of the d orbitals can distort a crystal far more than it really does."], "values": {"is_altermagnet": false, "largest_spin_moment_within_a_sphere_μB": 3.61}, "structure": {"cell": {"a": 6.373, "b": 7.269, "c": 7.359, "alpha": 60.9, "beta": 85.46, "gamma": 83.7}, "sites": [["N", "1a", 0, 0, 0], ["N", "1a", 0.4675, 0.6527, 0.7014], ["H", "1a", 0.0056, 0.1304, 0.8542], ["H", "1a", 0.1313, 0.9839, 0.0795], ["H", "1a", 0.3206, 0.6157, 0.7711], ["H", "1a", 0.4704, 0.6623, 0.5568], ["H", "1a", 0.4975, 0.796, 0.6871], ["H", "1a", 0.5767, 0.5361, 0.7935], ["H", "1a", 0.868, 0.0213, 0.0796], ["H", "1a", 0.9936, 0.8648, 0.9881], ["Fe", "1a", 0.2465, 0.326, 0.3556], ["Fe", "1a", 0.7477, 0.3227, 0.3572], ["Br", "1a", 0.0045, 0.5195, 0.0212], ["Br", "1a", 0.0393, 0.0006, 0.4798], ["Br", "1a", 0.4572, 0.6535, 0.226], ["Br", "1a", 0.4917, 0.1315, 0.684], ["Br", "1a", 0.5459, 0.185, 0.1629], ["Br", "1a", 0.9493, 0.4705, 0.5417]], "relaxed_in": "r²SCAN+U+rVV10 (U = 2.5 eV on Fe)", "starting_structure": "a calculated one from the Materials Project"}, "ground_state": {"method": "r²SCAN+U+rVV10", "program": "dft", "energy_above_hull_meV_per_atom": 5, "magnetic_order": "antiferromagnetic"}, "notes_on_the_results": {"notes": ["In the calculated order, spins are opposed in all of the Fe1–Fe2 pairs at 3.19 Å. An element's sites are numbered as they come in the structure. The real crystal's pattern can be another.", "It isn't an altermagnet, since a translation takes one spin's atoms to the other's, which makes the two spins' bands the same at every k-point. None of the orders that were searched is one.", "The remaining notes are on the crystal's structure and ground state.", "The crystal's relaxation began in space group P6_3 with 18 atoms in the primitive cell, and didn't keep that symmetry."]}}